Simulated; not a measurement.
{"reaction": "[YF₂(H₂O)₆]⁺ + F⁻ ⇌ [YF₃(H₂O)₄] + 2 H₂O", "what": "Binding of F⁻, to give Y(III) with 3 × fluoride, at a net charge of 0", "ligand": {"name": "fluoride", "as_a_neutral_molecule": "HF", "SMILES_without_its_movable_protons,_and_with_its_donors_numbered": "[F-:1]"}, "about": "An equilibrium in water at 25 °C and infinite dilution, of the sort that decides what wet etches, cleans and polishes dissolve and keep in solution. A complex here has one central atom, and is given in its lowest form found, with whatever number of bound waters that has. Ions and ligands are crossed to fill series, so many of these species would really precipitate, polymerise or react further, or form too slowly to be seen, and none of that is considered.", "series": ["Binding of F⁻, to give M(III) with 3 × fluoride, at a net charge of 0", "Binding of L, with a charge of −1, to give Y(III) with 3 × L, at a net charge of 0", "Binding of F⁻, to give Y(III) with n × fluoride, at a net charge of +3 − n"], "method": {"solvent": "There are two models of the water, both inside a continuum. The fuller one gives each solute 12 explicit outer waters, beyond any that are bound to its centre. The other has no outer waters. The continuum has no hydrogen bonds, and hydrates small or highly charged ions too weakly, so without outer waters a reaction that neutralises charge is often too favourable by many powers of ten.", "structures": "The learned potential OrbMol-v2, with a cheap continuum and corrections from DFT, searched the number of bound waters, the donors, the protons' places, the shape and the conformation. The lowest forms were then relaxed in B3LYP-D4 by PySCF, in C-PCM water with SMD's radii, with def2-SVP on H to F, def2-TZVP on heavier atoms (less the main groups' f functions), and diffuse functions on N, chalcogens and halogens. They were ranked by their free energy in ωB97M-V, the main method, less 8 kJ/mol for each bound water, which is our estimate of its gain from outer waters. The lowest was given outer waters, as were any close second and any likely form with one or two more bound waters, which may last only among outer ones. The lowest of those was then taken, by that method and the potential's vibrations, or by DFT's own where those were in doubt. It's used in every method. The model with no outer waters uses the form from which that cluster was begun, which needn't be its own lowest. Except under its clusters, a species is described below as it is with no outer waters.", "outer_waters": "The learned potential searched about 250 arrangements of the outer waters on that form, and B3LYP-D4 relaxed the whole of the likeliest cluster in which the solute keeps its protons and ligands. Its vibrations are from one-sided differences of DFT's forces, less the potential's estimate of their anharmonic error. A solute X has the chemical potential of X(H₂O)₁₂, less that of (H₂O)₁₂ at a twelfth of the liquid's concentration. One minimum so stands for the liquid's many arrangements. Bound waters may come off as it relaxes, which leaves more than 12 outer ones, and those further ones are subtracted at water's own chemical potential. The solute's conformation isn't searched again among the waters, so it may keep an inner hydrogen bond that they would really open. A free ligand, or an ion with only water's ligands, usually has the mean of two or three independent searches. Any CCSD(T) value with outer waters is ωB97M-V's, plus what CCSD(T) changes in the reaction without them, in which each proton is for this counted as H₃O⁺ less H₂O. There is none if a species has another form among the waters.", "free_energies": "All methods share the terms for nuclear motion: a rigid rotor with B3LYP-D4's unscaled harmonic vibrations, from differences of its forces, with Grimme's free-rotor entropy for modes under about 100 cm⁻¹. Small imaginary wavenumbers, which waters' nearly free turns often give, count as real. The terms include the spin's multiplicity and the symmetry number, which for a complex and its clusters is that of its donors on the nearest ideal polyhedron, halved if it's chiral and its ligand isn't. A linear complex has the whole molecule's, if that is larger. Other forms, conformers and orbital degeneracy aren't counted. Solutes are at 1 mol/L, and water is the pure liquid.", "energies": "Final energies are single points by PySCF, in the def2-TZVPD basis with density fitting, in SMD's continuum of water at 25 °C, with SMD18's radii for Br and I and at least 2 Å for each metal. Elements past Kr have def2's scalar-relativistic core potentials, and there is no other relativity, no spin–orbit coupling and no counterpoise correction. The second continuum is C-PCM, with 1.2 times the van der Waals radii (1.32 Å for H, and at least 2.4 Å for metals) and no surface tensions. The values in a vacuum are on the same structures. There most ions with two or more negative charges don't bind their last electrons, which only the basis holds in. CCSD(T) is a composite estimate of its basis limit in a vacuum, with ωB97M-V's solvation energy added: Hartree–Fock in quadruple zeta, MP2's correlation extrapolated from triple and quadruple zeta (both by PySCF), and Psi4's DLPNO-CCSD(T) less its local MP2 in triple zeta, with its normal cut-offs, but for a tight one on pairs and looser ones on triples. The bases are jun-cc-pV(n+d)Z for H, B to F and Al to Cl, cc-pwCVnZ for the d block, and aug-cc-pwCVnZ less its highest diffuse shell for the heavier p block, with core potentials from Cu on. The d block's outer cores and the heavier p block's d shells are correlated, and other cores are frozen. On 14 small reactions of ours, the local approximation was 0.014 eV (0.6% of their mean size) from canonical CCSD(T) on average, and at most 0.04 eV (3%), and bound every complex a little too weakly.", "water": "With outer waters, a water molecule's chemical potential is the step from (H₂O)₁₂ to (H₂O)₁₃, by the means of about 16 searches of each. Without them, it's that of one molecule in the continuum, at 55.34 mol/L.", "properties": "Charges, spins and Wiberg's bond orders are of ωB97M-V's orbitals in SMD, in intrinsic atomic orbitals that are built on the free atoms' Hartree–Fock orbitals. The frontier levels are that calculation's too, where the lowest empty one is often a diffuse state, and the dipole is about the centre of mass.", "tests": "Of 464 species that were searched again with twice the starts, 13 came out over 14 kJ/mol lower with outer waters, which is 2.5 powers of ten in a constant, and 13 as much higher. The largest fall was 25 kJ/mol. Of 925 searches of outer waters on ions that had several, 1 ended over 25 kJ/mol above their middle one, or the lower of two. Such a stray is left out, but wouldn't be noticed in a complex with a ligand, which nearly always has only one. In 189 reactions with no outer waters, ωB97M-V/def2-QZVPPD was 2.9 kJ/mol from the main method on average (4.2% of their free energies' mean size). In 189 reactions with no outer waters, ωB97M-V by Psi4 was 0.9 kJ/mol from the main method on average (1.3% of their free energies' mean size).", "runs": "The runs below include those on rival forms, whose warnings needn't apply to the forms that are used."}, "results": [{"model": "with 12 outer waters", "equation": "[YF₂(H₂O)₆]⁺ + F⁻ ⇌ [YF₃(H₂O)₄] + 2 H₂O", "known_error": "Against 553 binding constants that were measured, or follow from measured constants, ωB97M-V's values with 12 outer waters were 2.5 powers of ten off on average (50% of their mean size), with a mean error of +1.8. The other methods' average misses were: PBE0-D3(BJ) 3.3, r²SCAN-D4 2.9, CCSD(T) 2.5 (on 131). Between like-charged cases that differ only in the ion or the ligand, the 2741 changes were off by 67% of their measured mean size, and 92% of the 1754 of a power of ten or more had the right sign. Within one oxidation state, the 2708 changes were off by 67% of their measured mean size, and 92% of the 1736 of a power of ten or more had the right sign. The check of ωB97M-V, whose marks were 2 powers of ten, 50% and 85%, was missed. For the 270 with a ligand that we class, like this one, as binding by one donor, the mean error was +0.3, with a standard deviation of 1.9. For the 47 with this case's charges, the mean error was +0.0, with a standard deviation of 2.1. For the 5 with this ion, the mean error was +0.7, with a standard deviation of 1.1. For the 44 with this ligand, the mean error was +0.1, with a standard deviation of 1.5.", "scatter": "Independent searches of one solute's outer waters scatter by about 6 kJ/mol, which here is a standard deviation of about 1.5 in the value.", "log₁₀ K of binding": {"ωB97M-V": 1.3, "PBE0-D3(BJ)": 3.9, "r²SCAN-D4": 2.1, "CCSD(T)": 3.3}, "agreement": "The 4 methods agree in sign, and span 2.6, or 200% of ωB97M-V's value. They share the structures and the model of the water, whose errors aren't in that spread."}, {"model": "with no outer waters", "equation": "[YF₂(H₂O)₆]⁺ + F⁻ ⇌ [YF₃(H₂O)₄] + 2 H₂O", "known_error": "Against 553 binding constants that were measured, or follow from measured constants, ωB97M-V's values with no outer waters were 9.3 powers of ten off on average (185% of their mean size), with a mean error of +9.3. The other methods' average misses were: PBE0-D3(BJ) 10.0, r²SCAN-D4 10.1, LC-ωPBE-D3(BJ) 10.4, CCSD(T) 9.1 (on 188). Between like-charged cases that differ only in the ion or the ligand, the 2741 changes were off by 121% of their measured mean size, and 93% of the 1754 of a power of ten or more had the right sign. Within one oxidation state, the 2708 changes were off by 120% of their measured mean size, and 93% of the 1736 of a power of ten or more had the right sign. The check of ωB97M-V, whose marks were 2 powers of ten, 50% and 85%, was missed. For the 270 with a ligand that we class, like this one, as binding by one donor, the mean error was +6.9, with a standard deviation of 5.1. For the 47 with this case's charges, the mean error was +7.4, with a standard deviation of 4.2. For the 5 with this ion, the mean error was +8.9, with a standard deviation of 4.3. For the 44 with this ligand, the mean error was +14.4, with a standard deviation of 3.7.", "log₁₀ K of binding": {"ωB97M-V": 14.8, "PBE0-D3(BJ)": 15.8, "r²SCAN-D4": 15.7, "LC-ωPBE-D3(BJ)": 15.2, "CCSD(T)": 16.8}, "agreement": "The 5 methods agree in sign, and span 2.0, or 14% of ωB97M-V's value. They share the structures and the model of the water, whose errors aren't in that spread.", "in_another_continuum": {"ωB97M-V in C-PCM": 15.5}}], "free_energy's_parts_kJ_per_mol": {"ωB97M-V energy in a vacuum": -578.3, "ωB97M-V SMD solvation": 524.9, "B3LYP-D4 nuclear motion, with spin and symmetry": -30.9, "total with no outer waters": -84.3, "ωB97M-V change to the model with outer waters": 76.9, "total with 12 outer waters": -7.4}, "species": [{"species": "[YF₂(H₂O)₆]⁺", "spin": "singlet", "coordination_number": 8, "shape": "dodecahedral", "bonds_to_the_centre": [{"donor": "F", "B3LYP-D4_lengths_Å": [2.124, 2.126], "ωB97M-V_bond_orders": [0.57, 0.57]}, {"donor": "H₂O", "B3LYP-D4_lengths_Å": [2.455, 2.462, 2.473, 2.482, 2.501, 2.508], "ωB97M-V_bond_orders": [0.27, 0.27, 0.27, 0.27, 0.24, 0.24]}], "ωB97M-V_charges_e": {"Y": 1.43, "F, on average": -0.66, "H₂O, on average": 0.15}, "most_positive_proton": {"on": "O", "ωB97M-V_charge_e": 0.43, "B3LYP-D4_bond_length_Å": 0.97}, "ωB97M-V_levels_eV": {"highest filled": -11.862, "lowest empty": 0.407}, "ωB97M-V_dipole_D": 15.08, "ωB97M-V_SMD_solvation_energy_kJ_per_mol": -444.6, "CCSD_T1_diagnostic": 0.0123, "B3LYP-D4_zero_point_energy_kJ_per_mol": 383.4, "symmetry_number": 1.0, "searched": {"relaxations by the learned potential": 264, "constitutions ranked by DFT": 22, "forms that DFT began to relax": 7}, "other_forms": [{"form": "[YF₂(H₂O)₅]⁺", "spin": "singlet", "shape": "pentagonal bipyramidal", "donors": {"F": 2, "H₂O": 5}, "free_energy_above_it_with_no_outer_waters_kJ_per_mol": {"ωB97M-V": 0.6, "PBE0-D3(BJ)": -4.9, "r²SCAN-D4": 2.3, "LC-ωPBE-D3(BJ)": -6.1}}, {"form": "[YF₂(H₂O)₇]⁺", "spin": "singlet", "shape": "capped square antiprismatic", "donors": {"F": 2, "H₂O": 7}, "free_energy_above_it_with_no_outer_waters_kJ_per_mol": {"ωB97M-V": 19.4, "PBE0-D3(BJ)": 24.5, "r²SCAN-D4": 16.3, "LC-ωPBE-D3(BJ)": 26.9}}], "forms_compared_with_outer_waters": {"about": "Each is from its own search, and as DFT left it. Their free energies are by ωB97M-V and the learned potential's vibrations, and are unsure by about 10 kJ/mol. ", "forms": [{"form": "[YF₂(H₂O)₆]⁺", "spin": "singlet", "shape": "square antiprismatic", "donors": {"F": 2, "H₂O": 6}, "free_energy_kJ_per_mol": 0}, {"form": "[YF₂(H₂O)₇]⁺", "spin": "singlet", "shape": "tricapped trigonal prismatic", "donors": {"F": 2, "H₂O": 7}, "free_energy_kJ_per_mol": 16}]}, "its_clusters_with_outer_waters": [{"hydrogen_bonds_given_to_the_outer_waters": 12, "hydrogen_bonds_taken_from_them": 7, "ωB97M-V_charge_on_them_e": 0.31, "B3LYP-D4_bonds_to_the_centre_Å": {"F": [2.206, 2.21], "H₂O": [2.42, 2.429, 2.449, 2.474, 2.495, 2.498]}, "ωB97M-V_chemical_potential_less_that_with_no_outer_waters_kJ_per_mol": -26.7}]}, {"species": "F⁻", "spin": "singlet", "ωB97M-V_most_negative_donor's_charge_e": -1.0, "ωB97M-V_levels_eV": {"highest filled": -10.196, "lowest empty": 3.901}, "ωB97M-V_dipole_D": 0.0, "ωB97M-V_SMD_solvation_energy_kJ_per_mol": -358.7, "CCSD_T1_diagnostic": 0.0207, "B3LYP-D4_zero_point_energy_kJ_per_mol": 0.0, "symmetry_number": 1, "its_clusters_with_outer_waters": [{"hydrogen_bonds_given_to_the_outer_waters": 0, "hydrogen_bonds_taken_from_them": 5, "ωB97M-V_charge_on_them_e": -0.36, "ωB97M-V_chemical_potential_less_that_with_no_outer_waters_kJ_per_mol": -73.5}, {"hydrogen_bonds_given_to_the_outer_waters": 0, "hydrogen_bonds_taken_from_them": 4, "ωB97M-V_charge_on_them_e": -0.35, "ωB97M-V_chemical_potential_less_that_with_no_outer_waters_kJ_per_mol": -68.4}, {"hydrogen_bonds_given_to_the_outer_waters": 0, "hydrogen_bonds_taken_from_them": 4, "ωB97M-V_charge_on_them_e": -0.33, "ωB97M-V_chemical_potential_less_that_with_no_outer_waters_kJ_per_mol": -70.5}]}, {"species": "[YF₃(H₂O)₄]", "spin": "singlet", "coordination_number": 7, "shape": "capped octahedral", "opposite_each_other": ["F and H₂O"], "bonds_to_the_centre": [{"donor": "F", "B3LYP-D4_lengths_Å": [2.129, 2.138, 2.14], "ωB97M-V_bond_orders": [0.56, 0.54, 0.54]}, {"donor": "H₂O", "B3LYP-D4_lengths_Å": [2.471, 2.477, 2.479, 2.497], "ωB97M-V_bond_orders": [0.27, 0.26, 0.26, 0.25]}], "ωB97M-V_charges_e": {"Y": 1.45, "F, on average": -0.68, "H₂O, on average": 0.14}, "most_positive_proton": {"on": "O", "ωB97M-V_charge_e": 0.428, "B3LYP-D4_bond_length_Å": 0.97}, "ωB97M-V_levels_eV": {"highest filled": -11.724, "lowest empty": 0.502}, "ωB97M-V_dipole_D": 9.61, "ωB97M-V_SMD_solvation_energy_kJ_per_mol": -216.8, "CCSD_T1_diagnostic": 0.013, "B3LYP-D4_zero_point_energy_kJ_per_mol": 260.1, "symmetry_number": 3, "searched": {"relaxations by the learned potential": 352, "constitutions ranked by DFT": 20, "forms that DFT began to relax": 11}, "other_forms": [{"form": "[YF₃(H₂O)₅]", "spin": "singlet", "shape": "dodecahedral", "donors": {"F": 3, "H₂O": 5}, "free_energy_above_it_with_no_outer_waters_kJ_per_mol": {"ωB97M-V": 8.6, "PBE0-D3(BJ)": 14.6, "r²SCAN-D4": 6.8, "LC-ωPBE-D3(BJ)": 15.6}}, {"form": "[YF₃(H₂O)₃]", "spin": "singlet", "shape": "octahedral", "donors": {"F": 3, "H₂O": 3}, "free_energy_above_it_with_no_outer_waters_kJ_per_mol": {"ωB97M-V": -2.0, "PBE0-D3(BJ)": -7.8, "r²SCAN-D4": 0.7, "LC-ωPBE-D3(BJ)": -8.8}}], "B3LYP-D4_harmonic_wavenumbers_cm⁻¹": "6 17 55 66 80 93 106 115 122 124 143 145 151 157 189 222 233 234 262 298 305 315 326 409 413 418 426 440 461 475 1564 1572 1572 1577 3759 3760 3762 3764 3837 3838 3838 3839", "B3LYP-D4_atoms_Å": "Y 0.000 0.000 0.000; F -0.671 -1.873 0.788; F 0.023 1.876 1.024; F 1.856 -0.258 -1.011; O -2.427 0.438 0.233; O 1.417 -0.401 1.984; O -0.872 -1.172 -2.003; O -0.391 1.722 -1.766; H -2.747 1.297 -0.086; H -3.032 -0.216 -0.151; H 1.814 -1.284 2.046; H 2.151 0.219 2.125; H -1.025 -0.658 -2.812; H -1.689 -1.678 -1.866; H -0.013 1.580 -2.648; H -0.055 2.586 -1.478", "forms_compared_with_outer_waters": {"about": "Each is from its own search, and as DFT left it. Their free energies are by ωB97M-V and the learned potential's vibrations, and are unsure by about 10 kJ/mol. ", "forms": [{"form": "[YF₃(H₂O)₄]", "spin": "singlet", "shape": "capped trigonal prismatic", "donors": {"F": 3, "H₂O": 4}, "free_energy_kJ_per_mol": 0}, {"form": "[YF₃(H₂O)₅]", "spin": "singlet", "shape": "dodecahedral", "donors": {"F": 3, "H₂O": 5}, "free_energy_kJ_per_mol": 0}]}, "its_clusters_with_outer_waters": [{"hydrogen_bonds_given_to_the_outer_waters": 8, "hydrogen_bonds_taken_from_them": 6, "ωB97M-V_charge_on_them_e": 0.14, "B3LYP-D4_bonds_to_the_centre_Å": {"F": [2.166, 2.193, 2.206], "H₂O": [2.4, 2.417, 2.447, 2.463]}, "ωB97M-V_chemical_potential_less_that_with_no_outer_waters_kJ_per_mol": -38.7}], "the_first_cluster's_B3LYP-D4_atoms_Å": "Y 0.000 0.000 0.000; F -0.764 -1.785 1.020; F -0.116 1.808 1.186; F 1.749 -0.806 -1.077; O -2.387 0.605 0.011; O 1.729 -0.227 1.648; O -0.970 -1.206 -1.895; O 0.171 1.668 -1.740; H -2.824 0.796 0.880; H -2.977 -0.031 -0.458; H 2.380 -0.952 1.541; H 1.729 0.057 2.599; H -0.740 -0.795 -2.758; H -1.946 -1.316 -1.887; H 0.141 1.270 -2.642; H -0.610 2.273 -1.694; O 1.673 0.597 4.245; H 1.463 -0.237 4.729; H 0.812 1.060 4.203; O -1.080 1.346 3.597; H -1.103 0.360 3.638; H -0.698 1.549 2.704; O 2.517 -0.868 -3.595; H 2.278 -0.894 -2.633; H 2.631 -1.794 -3.855; O -3.661 -1.406 -1.328; H -4.525 -1.457 -1.763; H -3.658 -2.071 -0.594; O -2.181 3.021 -1.314; H -2.771 3.058 -2.082; H -2.415 2.183 -0.848; O 0.070 0.172 -4.045; H 0.982 -0.220 -4.081; H -0.187 0.385 -4.954; O -3.990 -1.572 3.207; H -3.976 -0.629 2.933; H -3.820 -2.073 2.380; O -3.156 -2.889 0.868; H -3.099 -3.857 0.864; H -2.221 -2.561 0.909; O -3.551 1.100 2.434; H -2.746 1.338 2.961; H -4.154 1.855 2.502; O -1.231 -1.430 3.630; H -2.208 -1.558 3.648; H -0.985 -1.603 2.691; O 3.388 -2.164 0.515; H 2.826 -1.771 -0.196; H 3.075 -3.076 0.608; O 0.779 -1.753 5.435; H 1.294 -2.545 5.221; H 0.012 -1.766 4.812"}], "run_times": ["a search by a learned potential (OrbMol-v2, with a cheap continuum), with single points by B3LYP-D4 in C-PCM water in PySCF, 3 runs (3 to 27 atoms): 18 to 520 s each on 8 vCPUs (AMD EPYC).", "relaxation of the likeliest forms by B3LYP-D4 in C-PCM water, in PySCF, 4 runs (18 to 24 atoms): 123 to 934 s each on 8 vCPUs (AMD EPYC).", "a search by a learned potential (OrbMol-v2, with a cheap continuum), with single points and forces by B3LYP-D4 in C-PCM water in PySCF, 2 runs (22 to 24 atoms): 321 to 467 s each on 8 vCPUs (AMD EPYC).", "relaxation of the likeliest forms by B3LYP-D4 in C-PCM water, in PySCF (3 atoms): 17 s on 4 vCPUs (AMD EPYC).", "vibrations by B3LYP-D4 in C-PCM water, in PySCF (3 atoms): 5 s on 4 vCPUs (AMD EPYC).", "def2-TZVPD single points in PySCF, in four functionals in SMD water, and in ωB97M-V also in C-PCM and a vacuum, 11 runs (1 to 24 atoms): 8 to 849 s each on 4 vCPUs (AMD EPYC).", "vibrations by B3LYP-D4 in C-PCM water, in PySCF, 6 runs (13 to 24 atoms): 112 to 591 s each on 16 vCPUs (AMD EPYC, Intel Xeon).", "a search of outer waters by a learned potential (OrbMol-v2, with a cheap continuum), 8 runs (37 to 60 atoms): 409 to 1,314 s each on 32 vCPUs (AMD EPYC, Intel Xeon).", "relaxation with outer waters by B3LYP-D4 in C-PCM water, in PySCF, 8 runs (37 to 60 atoms): 219 to 1,069 s each on 16 vCPUs (AMD EPYC).", "def2-TZVPD single points in PySCF, in three functionals in SMD water, 4 runs (55 to 60 atoms): 657 to 861 s each on 32 vCPUs (AMD EPYC, Intel Xeon).", "vibrations with outer waters by B3LYP-D4 in C-PCM water, in PySCF, 8 runs (37 to 57 atoms): 590 to 2,438 s each on 32 vCPUs (AMD EPYC, Intel Xeon).", "single point by B3LYP-D4 in C-PCM water, in PySCF (1 atoms): 10 s on 4 vCPUs (AMD EPYC).", "def2-TZVPD single points in PySCF, in three functionals in SMD water, 3 runs (37 atoms): 510 to 528 s each on 8 vCPUs (AMD EPYC).", "a search for forms with more bound waters by a learned potential (OrbMol-v2, with a cheap continuum), with single points by B3LYP-D4 in C-PCM water in PySCF (22 atoms): 76 s on 8 vCPUs (AMD EPYC).", "def2-TZVPD single points in PySCF, in three functionals in SMD water (52 atoms): 961 s on 16 vCPUs (AMD EPYC)."]}